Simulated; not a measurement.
{"formula": "ZrAu3Zn", "space_group": "C2/m", "property": "orbital make-up of the electronic states", "method": {"name": "r²SCAN, with Löwdin's projections of the states", "program": "our DFT code", "known_error": "In our tests on 61 crystals, our DFT code and VASP agreed within 0.05 eV on a centre and 1 point on a share nine times in ten, but another choice of orbitals often changes a share by 10 to 60% of itself, and typically moves a centre by 0.1 eV, or by 0.3 for an early metal's d and 0.7 for a metal's p."}, "notes": ["Our DFT code projects the states on free atoms' orbitals, made orthogonal by Löwdin's method, and our own script averages over energy, so counts and shares are approximate.", "A shell's centre is the mean energy of the middle 80% of its filled states, over all its element's atoms, and its marks are the means around their 10% and 90% points. Its count includes its share of the bonds, so a formally empty shell has one too.", "In our tests against measurement (in arXiv:1505.05245 and arXiv:2007.11150), r²SCAN put the d states of Zn and Cd 1.6 to 3.2 eV too high.", "Energies are from the Fermi level, and states are counted down to −12 eV, or −17 for Zr 4d and Zn 3d. A shell may have gaps between its marks, so its centre is a mean and needn't be a level. Weight in a distant band can pull a mark far out, and the centre too.", "Densities of states are of both spins, and are converged to about 5%, except beside narrow peaks and in dips. Those at the Fermi level are averaged over about 0.1 eV, so beside a steep edge they take in its tail.", "These states are calculated without spin–orbit coupling, which would split Au 5d."], "caution": "Some of these results are doubtful; see the notes after them.", "values": {"filled_shells": {"Zr 4d": {"electrons_per_atom": 3.3, "centre_eV": -3.01, "lower_mark_eV": -6.8, "upper_mark_eV": -0.5}, "Au 5d": {"electrons_per_atom": 9.6, "centre_eV": -5.23, "lower_mark_eV": -6.8, "upper_mark_eV": -3.6}, "Zn 3d": {"electrons_per_atom": 10.0, "centre_eV": -7.73, "lower_mark_eV": -8.0, "upper_mark_eV": -6.7}}, "states_at_the_fermi_level_per_eV_per_atom": 0.25, "mean_states_per_eV_per_atom_in_ranges_from_the_fermi_level": {"−1.5 to 0 eV": 0.35, "−0.3 to 0 eV": 0.24, "0 to 0.3 eV": 0.26, "0 to 1.5 eV": 0.45}, "shares_at_the_fermi_level_percent": {"Zr 4d": 46, "Au 5d": 13, "the rest": 41}, "states_at_the_fermi_level_per_eV_per_atom_of_its_element": {"Zr 4d": 0.56, "Au 5d": 0.051, "Zn 3d": 0.006}}, "structure": {"cell": {"a": 14.506, "b": 4.921, "c": 4.959, "beta": 92.46}, "sites": [["Zr", "4i", 0.1503, 0, 0.2718], ["Au", "4i", 0.051, 0, 0.7573], ["Au", "4i", 0.2496, 0, 0.7864], ["Au", "4i", 0.4483, 0, 0.7488], ["Zn", "4i", 0.3579, 0, 0.2597]], "relaxed_in": "r²SCAN", "starting_structure": "a calculated one from the Alexandria database"}, "ground_state": {"method": "r²SCAN", "program": "our DFT code", "energy_above_hull_meV_per_atom": 13, "magnetic_order": "none"}, "notes_on_the_results": {"notes": ["Within 1.5 eV of the Fermi level the density of states, per eV and atom and averaged over about 0.1 eV, is highest (0.94) at the upper end of that range. Within 1.5 eV of the Fermi level it is lowest (0.24) at −0.10 eV.", "The rest of the states lies in shells that aren't named, such as most elements' outer s, or in no orbital, as between the atoms. At the Fermi level it is so large that the named shells are a poor description. Most metals' empty p shells aren't projected on, so their neighbours' counts and shares take in part of that weight.", "The remaining notes are on the crystal's structure and ground state.", "The crystal's relaxation began in space group P-1 with 10 atoms in the primitive cell, and ended within 0.03 Å of the higher symmetry of space group C2/m."]}, "run_times": {"this_property": ["Our DFT code, r²SCAN single point with density of states (10 atoms, 280 k-points, 1,638-point k-mesh for the density of states): 64 s on 16 vCPUs (AMD EPYC)."]}}